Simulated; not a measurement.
{"formula": "NaBaSc(BO3)2", "space_group": "R-3", "property": "phonon spectrum", "method": {"name": "harmonic phonons by finite displacements in r²SCAN", "program": "The DFT code for the forces and phonopy 4.13 for the interpolation, with our own scripts for the force constants and sums", "known_error": "In our tests of r²SCAN on insulators without moments, the highest optical frequency at Γ, without any longitudinal shift, was typically 1.3% from the measured one (91 crystals) and the entropy at 298 K 1.2% (62), with nine in ten within about 6 and 4%, but one soft polar mode was 30% too low."}, "notes": ["The force constants are from frozen waves at 4 distinct wavevectors, on a superlattice that is at least 10 Å across.", "The LO–TO splitting is from Born charges and ε∞ found by perturbation theory with r²SCAN.", "The optical frequencies at Γ are without the shift of the longitudinal modes.", "The sums over the modes are given whether or not the crystal survives to each temperature, and leave out anharmonicity and thermal expansion.", "An instability between the calculated wavevectors could be missed, as could a weak one to a uniform strain.", "The Debye temperature is that of a Debye spectrum with the same mean frequency, and can lie far from the usual one, which rests on the sound waves.", "Wavevectors q are in the reciprocal axes of the conventional cell.", "The remaining notes are on the crystal's structure and ground state.", "The gap in r²SCAN is typically 20 to 30% too narrow, by our tests."], "caution": "Some of these results are doubtful; see the notes after them.", "structure": {"cell": {"a": 5.242, "c": 34.639}, "sites": [["Na", "6c", 0, 0, 0.1235], ["Ba", "6c", 0, 0, 0.3969], ["Sc", "3a", 0, 0, 0], ["Sc", "3b", 0, 0, 0.5], ["B", "6c", 0, 0, 0.204], ["B", "6c", 0, 0, 0.2972], ["O", "18f", 0.0311, 0.5152, 0.37], ["O", "18f", 0.0336, 0.4703, 0.8702]], "relaxed_in": "r²SCAN", "starting_structure": "a calculated one from the Materials Project"}, "values": {"has_imaginary_modes": null, "highest_frequency_cm-1": 1384, "optical_frequencies_at_gamma_cm-1": [23, 23, 62, 62, 80, 92, 92, 111, 124, 138, 144, 144, 158, 158, 164, 164, 176, 190, 190, 196, 196, 197, 223, 223, 225, 250, 250, 297, 297, 314, 314, 323, 323, 326, 344, 347, 347, 365, 454, 590, 590, 599, 599, 605, 605, 611, 611, 731, 754, 772, 773, 956, 969, 991, 1005, 1201, 1201, 1204, 1204, 1256, 1256, 1258, 1258], "highest_longitudinal_frequency_at_gamma_cm-1": 1384, "frequencies_at_zone_boundary_cm-1": {"q = (0, 0, 3/2)": [16, 16, 26, 26, 52, 52, 58, 66, 103, 103, 112, 116, 138, 138, 157, 159, 159, 172, 176, 191, 191, 193, 195, 195, 206, 225, 227, 227, 246, 246, 300, 300, 313, 313, 323, 323, 326, 344, 347, 347, 447, 458, 591, 591, 598, 598, 606, 606, 610, 610, 754, 760, 773, 775, 959, 969, 994, 1005, 1201, 1201, 1204, 1204, 1256, 1256, 1258, 1258], "q = (0, 1/2, 1)": [26, 52, 68, 70, 87, 87, 92, 106, 114, 121, 124, 141, 146, 156, 166, 167, 180, 184, 193, 204, 210, 212, 224, 236, 253, 264, 266, 269, 270, 274, 280, 287, 288, 291, 309, 316, 334, 346, 365, 376, 386, 393, 582, 590, 597, 607, 611, 611, 629, 634, 735, 740, 764, 765, 951, 951, 980, 981, 1197, 1209, 1226, 1247, 1257, 1280, 1327, 1384], "q = (1/2, 0, 1/2)": [40, 49, 72, 75, 87, 89, 91, 94, 120, 121, 126, 134, 150, 156, 165, 167, 182, 182, 194, 207, 208, 216, 223, 230, 255, 262, 266, 268, 270, 274, 282, 285, 287, 290, 311, 317, 335, 346, 373, 374, 380, 393, 583, 590, 597, 608, 609, 612, 629, 634, 737, 738, 764, 766, 951, 952, 980, 980, 1197, 1209, 1227, 1247, 1256, 1272, 1341, 1377]}, "dispersion_cm-1": {"(ζ, 0, 0)": {"ζ = 0": [0, 0, 0, 23, 23, 62, 62, 80, 93, 93, 111, 124, 138, 144, 144, 158, 164, 164, 167, 176, 190, 196, 196, 197, 200, 223, 223, 225, 250, 251, 297, 297, 314, 323, 323, 326, 326, 344, 347, 365, 454, 469, 590, 593, 599, 599, 605, 606, 611, 611, 731, 754, 772, 773, 956, 969, 991, 1005, 1201, 1204, 1204, 1222, 1256, 1258, 1258, 1384], "ζ = 3/4*": [45, 56, 58, 72, 84, 86, 97, 98, 100, 116, 126, 138, 141, 147, 159, 162, 164, 172, 175, 179, 194, 196, 207, 216, 227, 237, 241, 243, 252, 257, 293, 298, 302, 311, 316, 321, 339, 349, 363, 376, 404, 437, 586, 591, 597, 603, 607, 611, 615, 625, 738, 743, 765, 769, 953, 956, 985, 990, 1196, 1209, 1220, 1249, 1260, 1261, 1314, 1358], "ζ = 3/2": [26, 52, 68, 70, 87, 87, 92, 106, 114, 121, 124, 141, 146, 156, 166, 167, 180, 184, 193, 204, 210, 212, 224, 236, 253, 264, 266, 269, 270, 274, 280, 287, 288, 291, 309, 316, 334, 346, 365, 376, 386, 393, 582, 590, 597, 607, 611, 611, 629, 634, 735, 740, 764, 765, 951, 951, 980, 981, 1197, 1209, 1226, 1247, 1257, 1280, 1327, 1384]}, "(ζ, ζ, 0)": {"ζ = 0": [0, 0, 0, 23, 23, 62, 62, 80, 93, 93, 111, 124, 138, 144, 144, 158, 164, 164, 167, 176, 190, 196, 196, 197, 200, 223, 223, 225, 250, 251, 297, 297, 314, 323, 323, 326, 326, 344, 347, 365, 454, 469, 590, 593, 599, 599, 605, 606, 611, 611, 731, 754, 772, 773, 956, 969, 991, 1005, 1201, 1204, 1204, 1222, 1256, 1258, 1258, 1384], "ζ = 1/3*": [35, 67, 70, 80, 87, 95, 111, 120, 123, 130, 134, 138, 142, 154, 177, 178, 197, 198, 208, 210, 218, 218, 234, 234, 244, 247, 248, 251, 253, 258, 299, 299, 306, 307, 324, 324, 340, 345, 349, 350, 368, 379, 591, 594, 595, 608, 610, 621, 621, 628, 737, 737, 765, 765, 949, 949, 978, 978, 1210, 1223, 1224, 1263, 1267, 1270, 1322, 1363], "ζ = 1/2": [26, 52, 68, 70, 87, 87, 92, 106, 114, 121, 124, 141, 146, 156, 166, 167, 180, 184, 193, 204, 210, 212, 224, 236, 253, 264, 266, 269, 270, 274, 280, 287, 288, 291, 309, 316, 334, 346, 365, 376, 386, 393, 582, 590, 597, 607, 611, 611, 629, 634, 735, 740, 764, 765, 951, 951, 980, 981, 1197, 1209, 1226, 1247, 1257, 1280, 1327, 1384]}, "(0, 0, ζ)": {"ζ = 0": [0, 0, 0, 23, 23, 62, 62, 92, 93, 93, 111, 124, 144, 144, 154, 158, 158, 164, 176, 190, 190, 195, 196, 196, 208, 223, 223, 225, 250, 250, 297, 297, 314, 314, 323, 323, 326, 344, 347, 347, 446, 458, 590, 590, 599, 599, 605, 605, 611, 611, 754, 762, 772, 775, 959, 969, 994, 1005, 1201, 1201, 1204, 1204, 1256, 1256, 1258, 1258], "ζ = 3/4*": [7, 7, 26, 26, 32, 57, 57, 84, 98, 98, 111, 120, 141, 141, 156, 159, 159, 168, 176, 190, 190, 194, 196, 196, 207, 225, 225, 225, 248, 248, 298, 298, 314, 314, 323, 323, 326, 344, 347, 347, 446, 458, 591, 591, 598, 598, 606, 606, 610, 610, 754, 761, 772, 775, 959, 969, 994, 1005, 1201, 1201, 1204, 1204, 1256, 1256, 1258, 1258], "ζ = 3/2": [16, 16, 26, 26, 52, 52, 58, 66, 103, 103, 112, 116, 138, 138, 157, 159, 159, 172, 176, 191, 191, 193, 195, 195, 206, 225, 227, 227, 246, 246, 300, 300, 313, 313, 323, 323, 326, 344, 347, 347, 447, 458, 591, 591, 598, 598, 606, 606, 610, 610, 754, 760, 773, 775, 959, 969, 994, 1005, 1201, 1201, 1204, 1204, 1256, 1256, 1258, 1258]}}, "density_of_states": {"bin_width_cm-1": 100, "percent_of_modes": [11, 20, 19, 13, 1, 4, 8, 6, 0, 6, 0, 1, 9, 3]}, "mean_frequency_cm-1": 465, "mean_frequency_by_element_cm-1": {"Na": 151, "Ba": 107, "Sc": 293, "B": 898, "O": 461}, "debye_temperature_of_the_mean_frequency_K": 892, "widest_gap_cm-1": 191, "branch_groups": [{"branches": 42, "range_cm-1": [0, 469], "kinetic_energy_percent": {"O": 53, "Ba": 14, "Na": 14, "Sc": 14}}, {"branches": 8, "range_cm-1": [582, 634], "kinetic_energy_percent": {"O": 87, "B": 11}}, {"branches": 4, "range_cm-1": [731, 775], "kinetic_energy_percent": {"B": 79, "O": 21}}, {"branches": 2, "range_cm-1": [948, 969], "kinetic_energy_percent": {"O": 99}}, {"branches": 2, "range_cm-1": [978, 1005], "kinetic_energy_percent": {"O": 99}}, {"branches": 8, "range_cm-1": [1196, 1384], "kinetic_energy_percent": {"B": 73, "O": 27}}], "zero_point_energy_meV_per_atom": 86.5, "vibrational_free_energy_meV_per_atom": {"50 K": 86, "100 K": 84, "200 K": 74, "298 K": 57, "600 K": -28, "1000 K": -192}, "vibrational_entropy_J_per_K_mol_atoms": {"50 K": 1.9, "100 K": 5.8, "200 K": 13.5, "298 K": 19.7, "600 K": 33.3, "1000 K": 44.9}, "isochoric_heat_capacity_J_per_K_mol_atoms": {"50 K": 3.5, "100 K": 8.3, "200 K": 13.9, "298 K": 17.0, "600 K": 21.6, "1000 K": 23.5}, "isochoric_specific_heat_at_298_K_J_per_g_K": 0.58, "mean_on_site_force_constant_N_per_m": {"Na": 38, "Ba": 116, "Sc": 272, "B": 613, "O": 304}, "rms_displacement_along_one_axis_at_298_K_Å": null, "rms_displacement_along_one_axis_at_0_K_Å": null, "rms_displacement_by_axis_at_298_K_Å": null}, "ground_state": {"method": "r²SCAN", "program": "dft", "energy_above_hull_meV_per_atom": 0, "magnetic_order": "none"}, "notes_on_the_results": {"notes": ["No mode is imaginary at the wavevectors that were calculated. Between them the interpolation dips to 12i cm⁻¹ in a few modes, which is probably its own error. Calculated directly at q = (0, 1/8, 1/4), where it gave 6i, the lowest mode is 15 cm⁻¹.", "The zone's boundary is listed only where a wave doubles the cell. The softest mode there has 46% of its kinetic energy on O and 42% on Ba, and moves the atoms mostly perpendicular to c. O moves furthest.", "The displacements are unsettled and may be far off, and the sums at 50 to 200 K are less sure than the rest, since they rest on the longest waves, which the interpolation makes too soft.", "A mode at Γ or on the zone's boundary is too soft, beside the calculation's noise, to be sure of its frequency or that it's real.", "The dispersion's lines are in the reciprocal axes of the conventional cell, and run from Γ up to the wave that doubles the primitive cell. A point with * is interpolated, which is least sure for the lowest branches, and can make a real mode imaginary. At ζ = 0 the longitudinal modes have their shift for that direction. Here the interpolation may well make the lowest modes too soft."]}, "run_times": {"this_property": ["r²SCAN single point, 2 runs (22 atoms): 29 s (128 k-points) and 37 s (64 k-points) on 4 vCPUs (Intel Xeon).", "r²SCAN single point, 137 runs: from 8 s (22 atoms, 128 k-points) to 3.0 min (176 atoms, 8 k-points) on 16 vCPUs, summing to 2.5 h.", "r²SCAN DFPT permittivity and Born charges with their ground state (22 atoms, 49 k-points, further k-points of its own for the field's response): 23 s on 16 vCPUs (Intel Xeon).", "phonopy, phonon spectrum and thermal properties from given force constants (22 atoms): 8 s on 4 vCPUs (AMD EPYC).", "phonopy, phonon density of states from given force constants (22 atoms): 4 s on 4 vCPUs (AMD EPYC).", "phonopy, phonon dispersion from given force constants (22 atoms): 2 s on 4 vCPUs (AMD EPYC).", "Together these used 40 vCPU-hours."]}}